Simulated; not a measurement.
{"formula": "Sr2NpHfS6", "space_group": "P2_1/c", "property": "Bader charges", "method": {"name": "r²SCAN, with Bader's analysis of the density", "program": "our DFT code", "known_error": "In our tests on over 100 crystals, our DFT code's and VASP's mean charges of an element differed by 0.01 e in the median, and by about 0.3 e at most, in perchlorates, where our DFT code's match a calculation with all the electrons."}, "notes": ["A Bader charge is not an oxidation state: in a salt it's usually smaller, and in an alloy it also counts how the atoms share the space.", "Our own script averages the atoms' charges, and gives any maximum of the density on a bond between two like atoms of a non-metal or metalloid to those atoms.", "The values leave out spin–orbit coupling.", "The remaining notes are on the crystal's structure and ground state.", "A partly filled 5f shell has several states in r²SCAN, and a calculation can end in one that is up to 0.1 eV per atom above the lowest, with another gap and another ranking of the magnetic orders.", "The ground state's moments on neptunium are the spins alone, without the orbital moments that spin–orbit coupling brings. The real moments on neptunium, and their order, may be quite different, or they may vanish.", "r²SCAN puts the filled 5f levels of neptunium too high and the empty ones too low, so the real gap may be much wider than r²SCAN's.", "With spin–orbit coupling a gap in r²SCAN is usually too narrow, so it needn't be nearer the real one than the gap without.", "r²SCAN can choose the wrong magnetic order, or give one to a crystal that really has none."], "caution": "The crystal's structure or ground state is in some doubt; see the notes after the results.", "structure": {"cell": {"a": 6.857, "b": 7.278, "c": 12.041, "beta": 124.21}, "sites": [["Sr", "4e", 0.2767, 0.0783, 0.7514], ["Np", "2a", 0, 0, 0], ["Hf", "2d", 0.5, 0, 0.5], ["S", "4e", 0.1523, 0.0281, 0.2575], ["S", "4e", 0.2524, 0.69, 0.0536], ["S", "4e", 0.3698, 0.2035, 0.0551]], "relaxed_in": "r²SCAN", "starting_structure": "a calculated one from the Alexandria database"}, "values": {"mean_charges_e": {"Sr": 1.57, "Np": 2.04, "Hf": 2.28, "S": -1.24}, "mean_basin_volumes_Å3": {"Sr": 19.1, "Np": 18.9, "Hf": 12.3, "S": 29.9}}, "ground_state": {"method": "r²SCAN", "program": "our DFT code", "energy_above_hull_meV_per_atom": 9, "magnetic_order": "antiferromagnetic"}, "notes_on_the_results": {"notes": ["The remaining notes are on the crystal's structure and ground state.", "The ground state's band edges weren't searched for again with spin–orbit coupling, so its gap with that may be too wide."]}, "run_times": {"this_property": ["Our DFT code, r²SCAN single point with Bader charges (40 atoms, 45 k-points, spin-polarised): 2.6 min on 16 vCPUs (Intel Xeon)."]}}